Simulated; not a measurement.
{"formula": "FeNpO4", "space_group": "P2_1/c", "property": "magnetic ordering temperature, exchange couplings and magnons", "method": {"name": "r²SCAN+U (U = 2.5 eV on Fe and 1 eV on Np) fit to collinear orders' energies, with a classical Monte Carlo", "program": "The DFT code and UppASD 6.0.2", "known_error": "On oxides and fluorides with a U it was mostly too low, and came within a quarter of the measured ordering temperature for 7 of 9 in our first test but only 1 of 11 in a second, where it gave 0.1 to 2 times the measured one, and it was far too high for a ferromagnetic iodide."}, "notes": ["The couplings are from the energies of collinear orders, with the relaxed crystal held. 30 runs were made, in cells of up to 24 atoms. The k-meshes have 60 to 120 points.", "The Curie–Weiss temperature is much rougher than an ordering temperature, and can have the wrong sign where couplings compete.", "With a U the couplings and magnons may still be too strong. Classical spins order too low, which can hide that in the temperature.", "The remaining notes are on the crystal's structure and ground state.", "The ground state's moments on neptunium are the spins alone, without the orbital moments that spin–orbit coupling brings. The real moments on neptunium, and their order, may be quite different, or they may vanish.", "In our tests on oxides, the gap in r²SCAN with a U missed measured ones by 0.5 eV on average, and was about as often too wide as too narrow.", "With spin–orbit coupling a gap in r²SCAN+U is usually too narrow, so it needn't be nearer the real one than the gap without.", "r²SCAN+U can choose the wrong magnetic order, or give one to a crystal that really has none."], "values": {"neel_temperature_K": null}, "structure": {"cell": {"a": 5.692, "b": 4.952, "c": 6.073, "beta": 114.78}, "sites": [["Fe", "2a", 0, 0, 0], ["Np", "2d", 0.5, 0, 0.5], ["O", "4e", 0.173, 0.1954, 0.3709], ["O", "4e", 0.3424, 0.703, 0.6582]], "relaxed_in": "r²SCAN+U (U = 2.5 eV on Fe and 1 eV on Np)", "starting_structure": "a calculated one from the Alexandria database"}, "ground_state": {"method": "r²SCAN+U", "program": "dft", "energy_above_hull_meV_per_atom": 140, "magnetic_order": "antiferromagnetic"}, "notes_on_the_results": {"notes": ["Because of the f moments of Np, none of the figures below is given as a value.", "They are fitted to E = −Σ J e·e over pairs of unit vectors, so a positive J favours parallel spins. There are 16 couplings, out to 6.1 Å, which take in those of longer bonds. Of the couplings, 9 are too small to tell from none, and taken as none. The fit has no separate term for 2 bonds within that reach, the shortest at 5.88 Å, so their couplings are either missing or taken in by others. The fit misses the energies by 0.44 meV per spin, where those energies span 30 meV per spin. With only 7 of the couplings it misses by 0.55, so the others may be standing in for something else, and the results are rough. The spins are Fe 4.0 and Np 1.0 μB, by the orders' net moments. Spin–orbit coupling is left out, and the functional describes the f moments of Np badly, so what follows may be far from the truth.", "The chief couplings in meV, each with the first atom's number of such neighbours and how their spins lie: Fe–Np −8.3 (2 at 3.17 Å, opposed), +8.8 (2 at 3.77 Å, parallel), −1.1 (2 at 3.77 Å, parallel), +0.46 (2 at 4.96 Å, opposed), +0.5 (2 at 5.88 Å, opposed); Fe–Fe −2.3 (4 at 3.92 Å, opposed); Np–Np −2.2 (4 at 3.92 Å, opposed).", "All of one atom's couplings add up to: Fe +39.1, Np +38.7 meV. In such a sum each counts as positive where it favours this order. In the model, parallel spins lie 24 meV per spin above this order, with the structure held.", "In the model this order is stable against every small turn, so no spiral, canting or other order lies lower.", "In a classical Monte Carlo (UppASD) it orders at 101 K, against 151 K in mean field. The Curie–Weiss temperature is −34 K for these classical spins.", "Magnons, by UppASD's linear spin-wave theory without anisotropy: their band is 84 meV wide, and long waves travel at 7.5 km/s in the fastest direction and 5.6 in the slowest.", "With the same couplings, quantum spins that all had one S would have mean-field and Curie–Weiss temperatures (S + 1)/S times as large as these classical ones. But the model's moments differ in size, and if the real spins do too, no such factor holds."]}, "run_times": {"this_property": ["r²SCAN+U single point, 28 runs (spin-polarised): from 19 s (12 atoms, 120 k-points) to 3.5 min (24 atoms, 75 k-points) on 16 vCPUs, summing to 42 min.", "r²SCAN+U single point, 2 runs (12 atoms, 120 k-points, spin-polarised): 94 s to 2.2 min each on 4 vCPUs (Intel Xeon).", "UppASD, classical Heisenberg Monte Carlo temperature scan with the model's ground state and spin waves (4 spins and 28 couplings per cell, supercells of some thousands of spins): 25 s on 16 vCPUs (AMD EPYC).", "Together these used 12 vCPU-hours."]}}